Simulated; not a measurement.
{"material": "amorphous SiO₂/largely crystalline HfO₂ with an oxide layer of Pr", "family": "dipole layers between amorphous silica and largely crystalline hafnia", "design": {"dopant": "Pr", "codopant": null, "share": 50}, "added_cations_1e14_per_cm2": {"Pr": 7.26}, "method": "Learned potentials made this structure. NEP89 quenched the two films, and PET-MAD relaxed them, and then, with every mass set to 25 u, melted the middle of the stack at 5000 K, held it at 3200 K for 4.5 ps, cooled it to 1400 K in 9 ps and then to 100 K, and relaxed it. r²SCAN in our DFT code at 500 eV (PAW, Γ point, dipole correction) then relaxed it for up to 12 steps, towards 0.12 eV/Å. Atoms tagged 0 stayed where the potentials put them, and those tagged 2 moved as one body. The undoped stacks' and crystalline oxides' values were calculated beforehand in our DFT code, with the same PAW files. A threshold shift is the vacuum step of a blank, which is the same stack with a layer of HfO₂, less this stack's. The learned potential is poor for open 4f shells, so it melted La in place of Pr, and only the DFT relaxation tells the two apart. There Pr is trivalent, with its 4f electrons held in the core, so their levels are left out of the gap.", "check_against_measurements": "This method missed its check: for six elements, differences between mean shifts were 0.32 V off, where 0.25 was allowed and predicting no change gives 0.44. That supports a large change's direction, and not its size. The other quantities are unchecked. No measured shift was compared for Pr.", "limits": "There is no silicon channel, gate metal or fixed charge, and the layer was put at the interface by hand. The potentials have no explicit long-range electrostatics. PET-MAD's energies favour large dipoles more than r²SCAN's do, so it probably exaggerates differences between layers. The slab's free faces can set its gap. The melt's height is fixed by an assumed volume for each oxide, which the added thickness mostly repeats.", "note": "This is one small glass. Its step scatters from glass to glass by 0.6 to 1.2 V, depending on the layer, so only the mean of many is a prediction. A state's shares are as our DFT code divides it among the atoms, and another division would give other shares.", "caution": "Some of these results are doubtful; see the notes after them.", "zero_of_the_shifts": "The blank only adds HfO₂ to HfO₂, which should shift nothing, yet its vacuum step lies 0.26 ± 0.05 V from that of the stack with no layer, for an unknown cause. So the zero of these shifts is unsure by about that much, and those from the blank were mostly more negative than the measured ones.", "threshold_shift_of_all_cells_V": {"mean": -0.682, "standard_error": 0.071, "cells": 128, "mean_from_the_stack_with_no_layer": -0.417}, "r2SCAN": {"vacuum_step_hafnia_less_silica_eV": -0.423, "slab_gap_eV": 4.557, "highest_filled_state_shares": {"O": 0.95, "Si": 0.0, "Hf": 0.04, "Pr": 0.0}, "lowest_empty_state_shares": {"O": 0.44, "Si": 0.01, "Hf": 0.43, "Pr": 0.12}, "threshold_shift_V": -0.031, "largest_force_left_eV_per_angstrom": 0.106, "dopants": {"Pr": {"effective_coordination_number": 5.53, "oxygen_bond_angstrom": 2.409, "share_of_its_oxygens_on_Si": 0.32, "share_of_its_oxygens_on_Hf": 0.81}}, "Si_O_Si_bridges": 42, "oxygens_on_one_Si": 12, "O_O_bonds": 0}, "structure_from_the_learned_potentials": {"cell_angstrom": [10.5, 10.5, 30.0], "elements": "O O Si Si Si O O O Si O O Si O O Si O Si O Si Si O O O O O Si O Si O O O O Si O Si Si O O Si O O O O Si O O O O O O Si O O Si O O O O O O Si O Si O Si Si O O O Si Si O O O O O O O Hf O O Hf O Hf O Hf Hf O Hf O Hf Hf O O Hf O O O Hf O O O O O O Hf O O Hf O O Hf O O Hf O Hf O Hf O Hf Hf Hf O Hf O Hf O O O Hf O O O O O O O O O Hf O O Hf O O O Pr O O Pr O Pr O Pr O O Pr Pr Pr Pr O O O", "tags": "11100011100110011011101000011110000000100010011110101111001111101011100022111121112122111221121122212221122111211111211112212211121212112211111211111111111111111111", "positions_angstrom": [[2.196, 9.986, 12.969], [9.199, 0.079, 11.186], [0.738, 5.46, 11.197], [5.177, 0.056, 7.129], [10.236, 8.836, 7.515], [8.065, 0.122, 8.828], [7.6, 3.255, 12.214], [2.254, 9.9, 10.277], [5.36, 1.879, 16.059], [1.141, 4.42, 7.908], [4.697, 5.555, 5.948], [10.45, 2.623, 11.082], [9.112, 2.27, 10.17], [2.021, 5.082, 5.544], [1.091, 3.98, 6.342], [1.622, 5.262, 12.497], [1.984, 9.647, 14.572], [6.965, 6.523, 7.092], [9.754, 9.158, 10.676], [4.822, 5.138, 9.734], [1.247, 6.292, 9.859], [5.476, 10.496, 8.692], [8.102, 6.588, 9.511], [4.266, 1.364, 6.73], [8.49, 2.088, 7.099], [3.159, 6.142, 6.074], [2.283, 10.496, 5.758], [5.277, 0.305, 10.239], [0.263, 4.093, 10.511], [1.322, 1.791, 10.687], [4.918, 6.756, 10.057], [9.384, 10.019, 6.719], [2.674, 8.983, 6.272], [4.204, 9.258, 6.85], [2.622, 1.268, 6.742], [8.585, 3.684, 6.755], [8.774, 4.814, 7.936], [2.877, 6.382, 7.661], [2.431, 0.954, 9.893], [6.706, 0.15, 6.523], [2.934, 7.616, 5.39], [1.292, 8.655, 7.104], [0.469, 8.633, 11.623], [8.154, 0.487, 7.25], [1.854, 2.555, 6.164], [7.375, 5.912, 11.965], [3.263, 4.694, 9.56], [4.3, 2.783, 15.237], [5.436, 4.392, 11.055], [9.471, 7.399, 7.322], [6.595, 4.488, 12.216], [7.084, 4.106, 6.165], [5.047, 9.383, 10.977], [8.189, 0.948, 10.24], [5.919, 8.964, 17.312], [0.978, 3.494, 15.748], [10.009, 3.853, 5.909], [5.543, 4.683, 8.312], [3.03, 7.832, 11.599], [8.502, 8.26, 11.266], [8.426, 6.66, 11.058], [5.402, 7.479, 12.63], [2.03, 9.081, 11.632], [2.164, 1.002, 8.302], [4.638, 7.808, 11.283], [2.068, 5.464, 8.725], [10.411, 2.612, 12.702], [3.969, 1.295, 10.384], [6.023, 0.532, 15.419], [8.352, 6.4, 7.954], [6.032, 5.204, 6.838], [10.206, 9.215, 9.095], [9.392, 3.327, 22.965], [1.887, 10.188, 22.346], [3.214, 8.57, 14.855], [2.793, 7.935, 17.506], [9.781, 3.534, 17.997], [0.301, 0.346, 18.918], [3.329, 8.588, 22.795], [9.354, 4.923, 14.963], [7.611, 4.286, 20.844], [5.36, 4.705, 15.579], [9.971, 8.671, 24.61], [5.943, 3.744, 21.742], [1.917, 1.593, 24.271], [3.098, 1.551, 22.608], [4.305, 8.824, 18.499], [5.04, 5.692, 21.716], [7.216, 7.199, 17.114], [4.146, 3.37, 22.761], [8.704, 1.408, 22.761], [8.9, 10.302, 19.652], [0.726, 6.086, 18.589], [6.828, 4.744, 23.506], [5.932, 10.48, 21.774], [1.156, 6.4, 15.772], [9.783, 7.021, 22.724], [7.23, 7.734, 24.536], [5.954, 6.608, 23.585], [3.577, 5.244, 14.563], [9.898, 10.163, 22.47], [1.522, 3.543, 22.472], [1.998, 8.639, 24.425], [6.799, 1.967, 22.236], [7.76, 8.59, 15.397], [0.644, 6.914, 24.185], [1.741, 6.803, 22.486], [9.207, 1.537, 20.766], [6.295, 7.508, 20.526], [0.178, 8.546, 20.024], [1.91, 5.018, 24.494], [3.793, 1.86, 19.243], [2.433, 5.319, 20.645], [6.757, 5.239, 17.085], [3.144, 6.725, 15.842], [3.031, 10.451, 18.843], [8.737, 5.231, 22.726], [9.068, 1.013, 15.842], [10.451, 4.992, 16.724], [2.842, 8.458, 20.76], [0.799, 6.644, 20.571], [3.041, 5.164, 22.786], [0.529, 3.376, 24.166], [3.812, 5.226, 17.143], [8.4, 8.531, 23.131], [9.913, 1.411, 24.453], [1.629, 10.035, 20.326], [10.068, 5.215, 21.057], [7.752, 9.206, 20.936], [7.397, 10.324, 23.129], [3.748, 5.106, 19.115], [9.934, 5.202, 24.506], [9.203, 6.732, 16.714], [5.414, 8.379, 22.348], [7.456, 6.858, 22.114], [2.164, 1.545, 20.749], [3.959, 6.754, 23.846], [4.325, 0.012, 23.033], [5.387, 6.872, 15.7], [4.731, 6.938, 19.234], [7.671, 10.37, 16.661], [4.718, 1.458, 20.959], [7.469, 7.015, 19.058], [0.705, 10.261, 24.059], [7.703, 0.94, 18.466], [2.514, 3.302, 18.76], [9.846, 6.183, 11.705], [0.644, 1.533, 16.836], [0.575, 8.911, 14.956], [5.08, 3.702, 19.653], [5.587, 8.788, 14.38], [2.106, 0.529, 15.38], [7.438, 3.471, 18.549], [6.199, 4.598, 13.795], [0.459, 3.223, 20.272], [6.65, 0.996, 10.802], [8.758, 9.181, 17.884], [9.692, 7.12, 14.272], [8.568, 2.911, 14.2], [2.288, 3.507, 13.837], [0.39, 8.21, 17.497], [6.621, 2.94, 16.153], [5.448, 9.405, 20.048], [4.884, 1.589, 17.587]]}, "structure_after_r2SCAN": {"cell_angstrom": [10.5, 10.5, 30.0], "elements": "O O Si Si Si O O O Si O O Si O O Si O Si O Si Si O O O O O Si O Si O O O O Si O Si Si O O Si O O O O Si O O O O O O Si O O Si O O O O O O Si O Si O Si Si O O O Si Si O O O O O O O Hf O O Hf O Hf O Hf Hf O Hf O Hf Hf O O Hf O O O Hf O O O O O O Hf O O Hf O O Hf O O Hf O Hf O Hf O Hf Hf Hf O Hf O Hf O O O Hf O O O O O O O O O Hf O O Hf O O O Pr O O Pr O Pr O Pr O O Pr Pr Pr Pr O O O", "tags": "11100011100110011011101000011110000000100010011110101111001111101011100022111121112122111221121122212221122111211111211112212211121212112211111211111111111111111111", "positions_angstrom": [[2.224, 9.972, 12.88], [9.193, 0.08, 11.194], [0.703, 5.469, 11.165], [5.177, 0.056, 7.129], [10.236, 8.836, 7.515], [8.065, 0.122, 8.828], [7.638, 3.265, 11.958], [2.22, 9.894, 10.223], [5.328, 1.808, 15.796], [1.141, 4.42, 7.908], [4.697, 5.555, 5.948], [10.456, 2.623, 11.043], [9.17, 2.225, 10.082], [2.021, 5.082, 5.544], [1.091, 3.98, 6.342], [1.573, 5.289, 12.464], [2.036, 9.694, 14.496], [6.965, 6.523, 7.092], [9.737, 9.159, 10.673], [4.796, 5.148, 9.701], [1.223, 6.298, 9.828], [5.476, 10.496, 8.692], [8.084, 6.632, 9.489], [4.266, 1.364, 6.73], [8.49, 2.088, 7.099], [3.159, 6.142, 6.074], [2.283, 10.496, 5.758], [5.276, 0.283, 10.241], [0.231, 4.102, 10.48], [1.361, 1.829, 10.679], [4.885, 6.77, 9.944], [9.384, 10.019, 6.719], [2.674, 8.983, 6.272], [4.204, 9.258, 6.85], [2.622, 1.268, 6.742], [8.585, 3.684, 6.755], [8.774, 4.814, 7.936], [2.877, 6.382, 7.661], [2.436, 0.951, 9.889], [6.706, 0.15, 6.523], [2.934, 7.616, 5.39], [1.292, 8.655, 7.104], [0.449, 8.618, 11.615], [8.154, 0.487, 7.25], [1.854, 2.555, 6.164], [7.343, 5.923, 11.912], [3.242, 4.676, 9.553], [4.306, 2.742, 14.97], [5.397, 4.401, 11.011], [9.471, 7.399, 7.322], [6.615, 4.469, 12.097], [7.084, 4.106, 6.165], [5.028, 9.361, 10.972], [8.195, 0.95, 10.233], [5.936, 8.955, 17.0], [1.022, 3.483, 15.612], [10.009, 3.853, 5.909], [5.543, 4.683, 8.312], [2.988, 7.794, 11.49], [8.474, 8.28, 11.268], [8.393, 6.686, 11.035], [5.34, 7.36, 12.53], [2.015, 9.057, 11.568], [2.164, 1.002, 8.302], [4.601, 7.772, 11.21], [2.068, 5.464, 8.725], [10.396, 2.582, 12.653], [3.972, 1.274, 10.388], [6.006, 0.5, 15.094], [8.352, 6.4, 7.954], [6.032, 5.204, 6.838], [10.206, 9.215, 9.095], [9.401, 3.271, 22.672], [1.895, 10.132, 22.054], [3.245, 8.602, 14.784], [2.796, 7.827, 17.356], [9.773, 3.449, 17.755], [0.335, 0.271, 18.594], [3.338, 8.532, 22.502], [9.356, 4.902, 14.77], [7.604, 4.261, 20.563], [5.36, 4.658, 15.431], [9.98, 8.616, 24.317], [5.96, 3.691, 21.477], [1.926, 1.537, 23.978], [3.107, 1.496, 22.316], [4.333, 8.794, 18.223], [5.02, 5.626, 21.414], [7.235, 7.138, 16.865], [4.155, 3.314, 22.468], [8.713, 1.353, 22.468], [8.921, 10.264, 19.367], [0.669, 5.994, 18.344], [6.837, 4.688, 23.213], [5.937, 10.43, 21.485], [1.152, 6.394, 15.552], [9.792, 6.966, 22.431], [7.239, 7.679, 24.243], [5.963, 6.552, 23.292], [3.616, 5.22, 14.38], [9.906, 10.107, 22.177], [1.531, 3.488, 22.179], [2.007, 8.584, 24.132], [6.82, 1.899, 21.891], [7.792, 8.537, 15.117], [0.652, 6.858, 23.892], [1.749, 6.748, 22.193], [9.259, 1.497, 20.464], [6.328, 7.476, 20.239], [0.197, 8.492, 19.757], [1.918, 4.963, 24.201], [3.785, 1.812, 18.962], [2.426, 5.286, 20.359], [6.817, 5.172, 16.892], [3.141, 6.679, 15.647], [3.057, 10.385, 18.581], [8.746, 5.176, 22.433], [8.974, 1.028, 15.522], [10.447, 4.952, 16.515], [2.893, 8.419, 20.477], [0.768, 6.574, 20.315], [3.05, 5.108, 22.493], [0.538, 3.32, 23.873], [3.827, 5.172, 16.936], [8.408, 8.475, 22.838], [9.922, 1.355, 24.16], [1.66, 9.977, 20.035], [10.074, 5.131, 20.791], [7.782, 9.168, 20.655], [7.406, 10.269, 22.836], [3.805, 5.066, 18.902], [9.942, 5.146, 24.213], [9.217, 6.73, 16.47], [5.423, 8.324, 22.055], [7.464, 6.807, 21.826], [2.156, 1.489, 20.457], [3.968, 6.699, 23.554], [4.334, -0.044, 22.74], [5.407, 6.813, 15.537], [4.806, 6.895, 18.944], [7.64, 10.339, 16.405], [4.697, 1.385, 20.678], [7.542, 7.044, 18.794], [0.714, 10.205, 23.766], [7.692, 0.906, 18.199], [2.533, 3.278, 18.525], [9.814, 6.205, 11.653], [0.501, 1.451, 16.539], [0.615, 9.011, 14.935], [5.115, 3.621, 19.374], [5.594, 8.738, 14.244], [2.186, 0.623, 15.209], [7.469, 3.376, 18.329], [6.291, 4.471, 13.689], [0.511, 3.174, 19.956], [6.655, 0.964, 10.797], [8.799, 9.202, 17.576], [9.731, 7.162, 14.134], [8.462, 2.95, 14.053], [2.28, 3.455, 13.722], [0.411, 8.138, 17.302], [6.587, 2.859, 15.988], [5.495, 9.362, 19.745], [4.835, 1.454, 17.297]]}, "notes_on_the_results": {"known_limit": "Where our DFT code holds a lanthanide's 4f shell in the core, it uses pslibrary's PAW files with an added f projector. That projector was set by agreement with VASP, so a repeat in VASP isn't wholly independent. "}, "run_times": ["melt and quench of 2 cells with the learned potential PET-MAD, 64 runs (164 atoms): 1,977 to 4,476 s each on 4 vCPUs (AMD EPYC, Intel Xeon).", "r²SCAN relaxation in our DFT code, 128 runs (164 atoms): 141 to 1,120 s each on 16 vCPUs (AMD EPYC, Intel Xeon).", "HSE06 single point in our DFT code, 4 runs (164 atoms): 504 to 854 s each on 16 vCPUs (AMD EPYC, Intel Xeon)."]}